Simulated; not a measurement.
{"subject": "Segregation of Na to the coincidence interface of Cu(111) with N-terminated TiN(111)", "series": ["Guests at the coincidence interface of Cu(111) with N-terminated TiN(111), in which the guest changes", "Na at the interfaces of Cu (fcc), in which the other material or the faces that meet changes"], "method": "Plane-wave PAW r²SCAN, at a cutoff of 510 eV, with no spin–orbit coupling, zero-point energy or entropy. The periodic cell has 147 sites and one guest for every 0.66 nm² of the interface, 8.8 Å from its images. Its size is fixed, and its second interface, whose atoms are held, is 14.0 Å away across the Cu. The learned potential PET-MAD proposed forms at the interface from 19 starts. r²SCAN relaxed 4 of those forms, mostly the likeliest to be lowest. The perfect crystal, in a cell of 108 sites, was searched likewise. The starts had the guest both on sites and in holes, and an atom that it replaces goes to the perfect crystal. A guest beside a vacancy wasn't tried, and a large one may lie lower there. Nor was it tried on the sites of the TiN or inside that, where it may lie lower. Relaxations ran to 0.015 eV/Å, looser than the program's default, on 6 k-points with a Gaussian smearing of 0.25 eV. Each energy is a single point on 36 k-points, at a smearing of 0.15 eV, with a search for lower electronic states, extrapolated to no smearing. In those the program solves a few k-points and interpolates to the rest, which isn't its default, and the search's trials take a coarser mesh. The other cells' meshes are about as dense. The other methods are such single points on r²SCAN's lowest structures, scaled to their own volume of Cu: PBEsol (480 eV, lengths × 0.9964) and RPBE (480 eV, lengths × 1.0269). Neighbours are an element's atoms up to 1.25 times as far as its nearest. A segregation energy is a form's energy less that of the guest's lowest form in the perfect crystal, so a negative one means that the interface binds it. Whether the guest would dissolve or precipitate isn't tested.", "known_errors": "In our tests on 6 cases at interfaces, twice the area moved the lowest segregation energy by 0.04 eV on average (8% of the mean size, and at most 0.11 eV), and the change in the work of separation by 0.07 eV on average (8% of the mean size, and at most 0.18 eV). Harder searches on other potentials found a form over 0.05 eV lower, in the bulk or at the interface, in none of 20 random cases, and on the faces in 4 of 20. None of those tests had a compound wire or SiO2. ", "lab_check": "Too few measurements could be compared to pass or fail our segregation energies at interfaces. Against the only one, a loosely measured enthalpy at Al's interface with Al₂O₃, r²SCAN bound the guest too weakly, by 57% of the measured size.", "clean_interface": {"method": "r²SCAN", "surface_cells_of_wire_and_partner": [4, 3], "angle_between_their_shortest_lattice_vectors_deg": 30.0, "wire_strain_percent": 0, "partner_principal_strains_percent": [-2.4, -2.4], "wire_thickness_A": 14.0, "partner_thickness_A": 8.9, "wire_atoms_in_a_full_layer": 12, "wire_atoms_added_at_the_interface": 0, "wires_outer_layers": [{"atoms": 12, "spacing_from_the_partners_first_layer_A": 1.69}], "pairs_across_the_interface": {"Cu-N": {"shortest_A": 1.9, "within_2.44_A": {"pairs_per_nm2": 31.6, "mean_A": 2.13}}, "Cu-Ti": {"shortest_A": 2.81, "within_3.5_A": {"pairs_per_nm2": 27.1, "mean_A": 3.06}}}, "work_of_separation_J_m2": 2.07, "work_of_parting_one_layer_within_the_wire_J_m2": 3.47, "found_by": "learned potentials' searches over translations and the number of the wire's atoms, with the lowest forms relaxed in r²SCAN. The orientation and termination were chosen, and the interface was kept sharp."}, "doubts": ["Some of these results are doubtful; see the notes after them."], "in_the_perfect_crystal": [{"form": "in place of Cu", "r²SCAN": {"site_without_the_guest": {"neighbours": "12 Cu at a mean 2.53 Å", "Voronoi_volume_A3": 11.4}, "guest_to_neighbours_A": {"Cu": [2.61, 2.61, 2.61, 2.61, 2.61, 2.61, 2.61, 2.61, 2.61, 2.61, 2.61, 2.61]}, "guest_Voronoi_volume_A3": 12.5, "largest_move_of_the_host_A": 0.08, "guest_Bader_charge_e": 0.74}}], "at_the_interface": [{"form": "in place of Cu, 0.8 Å from the plane", "such_places_per_nm2": 13.55, "r²SCAN": {"site_without_the_guest": {"neighbours": "2 N at a mean 2.17 Å, 9 Cu at a mean 2.53 Å and 3 Ti at a mean 3.28 Å", "Voronoi_volume_A3": 10.9}, "guest_off_that_site_A": 0.53, "guest_to_neighbours_A": {"N": [2.22, 2.23, 2.51], "Cu": [2.51, 2.58, 2.59, 2.59, 2.62, 2.67, 2.72, 2.73, 2.8], "Ti": [2.93, 3.15, 3.16]}, "guest_Voronoi_volume_A3": 11.7, "largest_move_of_the_host_A": 0.49, "guest_Bader_charge_e": 0.78, "segregation_energy_eV": -1.25}}, {"form": "in place of Cu, 1.0 Å from the plane (the tightest site)", "such_places_per_nm2": 4.52, "r²SCAN": {"site_without_the_guest": {"neighbours": "1 N at a mean 1.90 Å and 9 Cu at a mean 2.50 Å", "Voronoi_volume_A3": 10.6}, "guest_to_neighbours_A": {"N": [2.06], "Cu": [2.53, 2.53, 2.54, 2.59, 2.59, 2.59, 2.63, 2.63, 2.63]}, "guest_Voronoi_volume_A3": 12.0, "largest_move_of_the_host_A": 0.15, "guest_Bader_charge_e": 0.76, "segregation_energy_eV": -0.21}}, {"form": "in place of Cu, 2.9 Å from the plane (the roomiest site)", "such_places_per_nm2": 4.52, "r²SCAN": {"site_without_the_guest": {"neighbours": "12 Cu at a mean 2.53 Å", "Voronoi_volume_A3": 11.5}, "guest_to_neighbours_A": {"Cu": [2.59, 2.59, 2.59, 2.6, 2.6, 2.6, 2.62, 2.62, 2.62, 2.62, 2.62, 2.63]}, "guest_Voronoi_volume_A3": 12.5, "largest_move_of_the_host_A": 0.1, "guest_Bader_charge_e": 0.74, "segregation_energy_eV": 0.01}}, {"form": "in place of Cu, 2.9 Å from the plane", "such_places_per_nm2": 13.55, "r²SCAN": {"site_without_the_guest": {"neighbours": "12 Cu at a mean 2.52 Å", "Voronoi_volume_A3": 11.4}, "guest_to_neighbours_A": {"Cu": [2.55, 2.57, 2.57, 2.59, 2.59, 2.6, 2.61, 2.61, 2.62, 2.62, 2.65, 2.66]}, "guest_Voronoi_volume_A3": 12.4, "largest_move_of_the_host_A": 0.11, "guest_Bader_charge_e": 0.74, "segregation_energy_eV": 0.05}}], "lowest_form": {"segregation_energy_eV": {"r²SCAN": -1.25, "PBEsol": -1.09, "RPBE": -1.3}, "agreement": "The methods agree on the sign. In r²SCAN, PBEsol and RPBE the interface binds the guest. They span 0.21 eV, or 16% of the largest."}, "cohesion": {"method": "The cell is parted between its two materials by 13 Å of vacuum, with a dipole correction, and relaxed. The change in the work of separation is the guest's energy on the faces less that in its lowest form at the interface (Rice and Wang's measure), so a positive one strengthens it and a negative one embrittles it. This is ideal brittle parting, with no plasticity, and it matters only as far as the guest gathers there. r²SCAN relaxed 4 of the potential's forms on the faces. The two materials stay joined at the cell's second interface.", "lab_check": "This sort missed its lab check, of the sign of a guest's effect on adhesion. With the guest in the lowest form that counted on either face, r²SCAN (in some cases r²SCAN+rVV10) had the right sign in 12 of 13 cases where it lowers a measured adhesion, and in 6 of 11 where it raises one (3 of 11 before we found values on oxides' faces unsound, and stopped counting them). With the guest kept on the wire's face those were 9 of 13 and 9 of 11. Most of the measurements are loose, and a bare face can be far more reactive than a real one.", "with_the_guest_on_the_face_of_the_wire": {"form": "added, 2.4 Å beyond the outermost plane of the face of Cu", "r²SCAN": {"guest_to_neighbours_A": {"Cu": [2.85, 2.85, 2.85]}, "largest_move_of_the_host_A": 0.04, "guest_Bader_charge_e": 0.82, "change_in_work_function_eV": -2.05, "segregation_energy_eV": -2.59}, "change_in_work_of_separation_eV_per_guest": {"r²SCAN": -1.34, "PBEsol": -1.59, "RPBE": -0.84}, "at_this_coverage": {"r²SCAN": {"J_m2": -0.32, "percent_of_the_clean_work": -15.6}}, "agreement": "The methods agree on the sign. In r²SCAN, PBEsol and RPBE it lowers the work of this parting, which isn't the easiest. They span 0.75 eV, or 47% of the largest."}, "with_the_guest_on_the_face_of_the_other_material": {"form": "added, 1.8 Å beyond the outermost plane of the face of TiN", "r²SCAN": {"guest_to_neighbours_A": {"N": [2.41, 2.42, 2.42], "Ti": [3.14, 3.14, 3.14]}, "largest_move_of_the_host_A": 0.06, "guest_Bader_charge_e": 0.92, "change_in_work_function_eV": -3.02, "segregation_energy_eV": -4.51}, "change_in_work_of_separation_eV_per_guest": {"r²SCAN": -3.26, "RPBE": -2.4}, "at_this_coverage": {"r²SCAN": {"J_m2": -0.79, "percent_of_the_clean_work": -38.0}}}}, "structure": {"about": "The lowest form at the interface, relaxed in r²SCAN, in Å, from the guest outwards. The interface is normal to z.", "cell": [[7.585, 4.379, 0.0], [-7.585, 4.379, 0.0], [0.0, 0.0, 22.909]], "atoms": "Na 0.00 0.00 0.00; N 0.56 -1.49 1.56; N 0.55 1.50 1.55; Cu -2.49 0.01 -0.30; N -1.97 0.01 1.56; Cu 1.32 -2.20 -0.18; Cu 1.35 2.20 -0.18; Cu -1.24 2.26 -0.24; Cu -1.24 -2.29 -0.24; Cu -1.12 0.76 -2.30; Cu 0.15 -1.49 -2.27; Cu 2.71 0.00 -0.29; Cu 1.45 0.74 -2.27; Ti 1.38 0.01 2.59; Ti -1.13 -1.46 2.55; Ti -1.14 1.48 2.56; N 3.05 0.01 1.59; Cu -2.36 -1.45 -2.27; Cu 0.16 2.89 -2.25; Cu 2.65 -1.45 -2.26; N -2.00 -2.90 1.51; N -1.99 2.92 1.51; N -0.32 0.01 3.89; Ti 1.38 -2.91 2.59; Ti 1.38 2.93 2.58; Cu -3.72 -2.18 -0.20; Cu -3.75 2.17 -0.23; Cu -3.65 0.74 -2.27; Cu -2.40 2.93 -2.24; Cu -1.09 -3.68 -2.26; Ti -3.66 0.01 2.54; Cu -1.04 -0.72 -4.32; Cu 0.23 1.46 -4.32; Cu 1.48 -0.72 -4.32; Cu 3.99 0.75 -2.24; N 2.21 -1.45 3.90; N 2.21 1.47 3.90; N -0.32 -2.91 3.89; N -0.32 2.93 3.89; Ti 3.91 -1.46 2.55; Ti 3.91 1.48 2.56; Cu -4.94 -0.01 -0.06; N -4.52 -1.45 1.51; N -4.52 1.47 1.51; N -2.85 -1.45 3.88; N -2.85 1.47 3.88; Cu -2.32 1.48 -4.34; Cu 5.18 -0.02 -0.08; Cu 0.23 -2.93 -4.32; Cu 2.77 1.48 -4.31; Ti 0.51 -1.44 5.12; Ti 0.51 1.47 5.12; Ti -2.01 0.01 5.11; Cu -4.90 -1.45 -2.21; Cu -3.57 -0.73 -4.31; Cu -2.29 -2.92 -4.32; Cu -1.04 3.65 -4.31; Cu 4.01 -0.72 -4.31; Ti 3.04 0.01 5.12; N 4.74 0.01 3.88; Ti -2.02 -2.91 5.11; Ti -2.02 2.93 5.11; Cu 0.29 0.01 -6.37; N 1.35 0.01 6.34; Cu -6.14 0.73 -2.22; N -1.18 -1.45 6.34; N -1.18 1.47 6.34; N -5.36 0.01 3.89; Cu -4.84 1.47 -4.32; Cu -2.24 0.01 -6.38; Cu -0.97 -2.18 -6.37; Cu -0.97 2.19 -6.37; Cu 1.56 2.20 -6.36; Cu 1.55 -2.18 -6.37; Ti 6.43 0.01 2.54; Cu 2.82 0.01 -6.37; Ti -4.54 -1.45 5.12; Ti -4.54 1.47 5.11; N 1.35 -2.91 6.34; N 1.35 2.93 6.34; N -7.05 0.01 1.60; N -3.71 0.01 6.34; Cu -7.43 -0.01 -0.27; Cu -6.09 -0.72 -4.29; N 3.88 -1.45 6.34; N 3.88 1.47 6.34; Cu -3.50 -2.18 -6.37; Cu -3.51 2.20 -6.38; Ti -0.35 0.01 7.66; Cu -4.77 0.01 -6.37; Ti 2.17 -1.45 7.66; Ti 2.17 1.48 7.66; Ti -0.36 -2.90 7.66; Ti -0.36 2.93 7.66; Ti -2.89 -1.45 7.66; Cu 5.35 0.01 -6.37; Ti -2.89 1.48 7.66; Cu -0.91 0.74 -8.43; Cu 0.35 -1.45 -8.41; Cu 1.61 0.74 -8.43; Ti -7.07 0.01 5.12; Cu -2.18 -1.46 -8.43; N -2.04 0.01 8.60; N 0.49 1.47 8.74; N 0.49 -1.44 8.75; Cu 0.35 2.92 -8.43; Ti 4.71 0.01 7.66; N 6.40 0.01 6.34; Cu 2.88 -1.45 -8.43; N 3.02 0.02 8.60; Cu -3.44 0.74 -8.43; Cu -2.17 2.93 -8.41; Cu -0.91 -3.64 -8.43; Ti -5.41 0.01 7.66; Cu 4.15 0.74 -8.42; N -2.04 -2.90 8.74; N -2.04 2.93 8.75; Cu -7.29 0.00 -6.37; Cu -4.70 -1.45 -8.41; N -4.57 1.47 8.74; N -4.57 -1.44 8.75; Cu -5.96 0.74 -8.42; Cu 0.46 0.02 10.35; Cu -0.84 -0.73 -10.47; Cu -0.77 -2.20 10.35; Cu -0.76 2.22 10.35; Cu 0.42 1.47 -10.52; Cu 1.67 -0.72 -10.48; Cu -2.04 0.01 10.50; Cu 1.77 -2.15 10.35; Cu 1.76 2.18 10.35; Cu -2.10 1.48 -10.47; Cu 0.43 -2.90 -10.47; Cu 3.02 0.02 10.50; Cu 2.95 1.48 -10.47; Cu -3.39 -0.72 -10.48; Cu -3.29 -2.15 10.35; Cu -3.29 2.18 10.35; Cu -2.11 -2.91 -10.52; Cu -0.86 3.66 -10.48; N -7.10 0.02 8.60; Cu 4.22 -0.73 -10.47; Cu -4.59 0.02 10.35; Cu -4.64 1.47 -10.52; Cu 5.52 0.02 10.35; Cu -5.90 -0.73 -10.46; Cu -7.10 0.02 10.50"}, "notes_on_the_results": {"doubts": ["In its lowest form at the interface the two sides have sheared by 0.4 Å, which one atom couldn't do to a wide interface, so its energy depends on the cell's coverage."]}, "run_times": ["relaxations with the learned potential PET-MAD, which propose the guest's sites, 3 runs (108 to 147 atoms): 171 to 287 s each on 16 vCPUs (AMD EPYC).", "r²SCAN relaxation, 10 runs (108 to 147 atoms): 95 to 524 s each on 8 vCPUs (AMD EPYC, Intel Xeon).", "r²SCAN single point, with a search for lower electronic states, in the DFT code (108 atoms): 36 s on one H200.", "r²SCAN single point, with a search for lower electronic states, in the DFT code, 5 runs (108 to 147 atoms): 656 to 1,053 s each on 16 vCPUs (AMD EPYC, Intel Xeon, Intel Xeon 6975P-C).", "PBEsol stresses of the perfect crystal, for its lattice, in the DFT code (1 atoms): 4 s on 16 vCPUs (AMD EPYC).", "PBEsol single point, with a search for lower electronic states, in the DFT code, 6 runs (108 to 148 atoms): 24 to 74 s each on one H100.", "PBEsol single point, with a search for lower electronic states, in the DFT code, 2 runs (108 to 147 atoms): 22 to 31 s each on one H200.", "RPBE stresses of the perfect crystal, for its lattice, in the DFT code (1 atoms): 5 s on 16 vCPUs (AMD EPYC).", "RPBE single point, with a search for lower electronic states, in the DFT code, 6 runs (108 to 148 atoms): 26 to 39 s each on one H100.", "r²SCAN single point, with a search for lower electronic states, in the DFT code, 5 runs (147 to 148 atoms): 46 to 79 s each on one H100.", "RPBE single point, with a search for lower electronic states, in the DFT code, 2 runs (147 atoms): 29 to 37 s each on one H200.", "r²SCAN relaxation, 6 runs (147 to 148 atoms): 16 to 27 s each on one H100."]}